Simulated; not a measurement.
{"formula": "C18H9BO3", "space_group": "C2/c", "property": "effective masses", "method": {"name": "r²SCAN+rVV10 without spin–orbit coupling or phonons, as the bare bands' conductivity masses, averaged over each edge's carriers at 300 K", "program": "The DFT code and BoltzTraP2 26.3.1"}, "notes": ["A carrier's mass is the harmonic mean over directions.", "The distance to the next band is the least at one k-point, among the states within 0.1 eV of the edge.", "Coordinates of k are in the reciprocal axes of the conventional cell.", "The remaining notes are on the crystal's structure and ground state.", "In a crystal of molecules, the gap in r²SCAN+rVV10 was typically 35 to 45% narrower than by G₀W₀ in our tests."], "caution": "Some of these results are doubtful; see the notes after them.", "values": {"electron_mass_mₑ": 2.7, "electron_masses_by_direction_mₑ": {"along c": 1.6, "along b": 2.1, "normal to the bc plane": 32}, "electron_density_of_states_mass_mₑ": 3.1, "effective_density_of_conduction_states_at_300_K_per_cm3": 1.4e+20, "conduction_bottom_at": "zone-boundary point k = (1, 0, 0)", "distance_to_the_next_conduction_band_eV": 0.43, "hole_mass_mₑ": 6.0, "hole_masses_by_direction_mₑ": {"along b": 4.9, "at 30° from the normal to the ab plane": 6.5, "at 11° from [10−1]": 7.1}, "hole_density_of_states_mass_mₑ": 7.4, "effective_density_of_valence_states_at_300_K_per_cm3": 5e+20, "valence_top_at": "near k = (1.23, 0, −0.35)", "distance_to_the_next_valence_band_eV": 0.0}, "structure": {"cell": {"a": 16.772, "b": 10.361, "c": 7.145, "beta": 110.31}, "sites": [["C", "4e", 0, 0.005, 0.25], ["C", "4e", 0, 0.7447, 0.25], ["C", "8f", 0.0724, 0.1922, 0.8726], ["C", "8f", 0.0732, 0.0581, 0.8736], ["C", "8f", 0.072, 0.3993, 0.3726], ["C", "8f", 0.0746, 0.4668, 0.8772], ["C", "8f", 0.1423, 0.3311, 0.4934], ["C", "8f", 0.1442, 0.3959, 0.9953], ["C", "8f", 0.2121, 0.4033, 0.613], ["C", "8f", 0.2153, 0.4616, 0.1174], ["H", "4e", 0, 0.1096, 0.25], ["H", "8f", 0.1277, 0.004, 0.9669], ["H", "8f", 0.1437, 0.2266, 0.4972], ["H", "8f", 0.2287, 0.0888, 0.7874], ["H", "8f", 0.2332, 0.1492, 0.2896], ["B", "4e", 0, 0.6036, 0.25], ["O", "4e", 0, 0.335, 0.25], ["O", "8f", 0.1424, 0.2619, 0.9915]], "relaxed_in": "r²SCAN+rVV10", "starting_structure": "a measured one from the Crystallography Open Database"}, "ground_state": {"method": "r²SCAN+rVV10", "program": "dft", "energy_above_hull_meV_per_atom": 332, "magnetic_order": "none"}, "notes_on_the_results": {"on_the_method": {"known_error": "We have no test on crystals of molecules or on bands as narrow as its holes', whose masses depend strongly on the functional, and whose real carriers often hop as small polarons."}}, "run_times": {"this_property": ["r²SCAN+rVV10 single point with band energies, 6 runs (62 atoms, 24 k-points): from 6 s (bands at 1 k-point) to 46 s (bands at 225 k-points) on 16 vCPUs, summing to 2.5 min.", "BoltzTraP2, band interpolation and Boltzmann transport (62 atoms, 6 bands, 403 irreducible k-points): 4 s on 4 vCPUs (AMD EPYC).", "Together these used 40 vCPU-minutes."]}}